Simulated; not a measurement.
{"formula": "TlCu3Se2", "space_group": "C2/m", "property": "band gap under pressure", "method": {"name": "r²SCAN, from cells of slightly less and more volume with the shape and atoms relaxed, at 0 K", "program": "dft", "known_error": "In our tests of r²SCAN on nine mostly stiff crystals without moments, the gap's dE/d ln V was on average 1.0 eV from the measured one and its dE/dP 7 meV per GPa, though a soft crystal's error per GPa can be many times that."}, "notes": ["The remaining notes are on the crystal's structure and ground state.", "The ground state's two gaps alone don't show whether spin–orbit coupling has inverted the bands.", "r²SCAN puts Cu's and Ag's filled d levels too high, so such a compound's gap is typically 0.6 to 1.1 eV too narrow, and can close.", "With spin–orbit coupling a gap in r²SCAN is usually too narrow, unless the bands are inverted, so it needn't be nearer the real one than the gap without."], "caution": "Some of these results are doubtful; see the notes after them.", "structure": {"cell": {"a": 14.901, "b": 3.908, "c": 8.649, "beta": 110.33}, "sites": [["Tl", "4i", 0.1386, 0, 0.0481], ["Cu", "4i", 0.057, 0, 0.4111], ["Cu", "4i", 0.3127, 0, 0.5472], ["Cu", "4i", 0.4195, 0, 0.3754], ["Se", "4i", 0.1925, 0, 0.674], ["Se", "4i", 0.4732, 0, 0.774]], "relaxed_in": "r²SCAN", "starting_structure": "a calculated one from the Materials Project"}, "values": {"gap_slope_with_pressure_meV_per_GPa": -2.5, "gap_slope_with_log_volume_eV": 0.11, "least_direct_gap_slope_with_log_volume_eV": -0.98, "hydrostatic_bulk_modulus_GPa": 44.7}, "ground_state": {"method": "r²SCAN", "program": "dft", "energy_above_hull_meV_per_atom": 20, "band_gap_eV": 0.28, "band_gap_with_spin_orbit_eV": 0.16, "magnetic_order": "none"}, "notes_on_the_results": {"notes": ["With 1% less and more volume (steps of 0.01 in ln V), and the shape and atoms relaxed, the pressure changes by +0.46 and −0.43 GPa, which is a bulk modulus of 44.7 GPa. Each 1% of volume changes a by 0.25%, b by 0.28% and c by 0.44%, and the angles too.", "The r²SCAN gap changes by 0 meV when squeezed and by +2 meV when stretched, so dE/d ln V is 0.11 eV and dE/dP is −2.5 meV per GPa. The two sides differ, so that slope is rough.", "The least direct gap changes by +10 meV when squeezed and by −10 meV when stretched, so its dE/d ln V is −0.98 eV and its dE/dP is 21.9 meV per GPa.", "A slope of under 1 eV in the volume is within the method's error, so even its sign is unsure.", "Spin–orbit coupling may invert the bands, and these values, which leave it out, could then be far off."]}, "run_times": {"this_property": ["r²SCAN relaxation in a fixed cell, 9 runs (12 atoms, 200 k-points): from 12 s (1 step) to 34 s (5 steps) on 16 vCPUs (AMD EPYC), summing to 3.1 min.", "r²SCAN single point with band energies, 3 runs (12 atoms, 108 k-points): from 15 s (bands at 140 k-points) to 18 s (bands at 180 k-points) on 16 vCPUs (AMD EPYC), summing to 51 s.", "Together these used 63 vCPU-minutes."]}}